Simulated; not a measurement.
{"material": "ErSb on Ge(111)", "family": "metallic compounds on silicon and germanium", "design": {"semiconductor": "Ge", "face": "(111)", "contact": "ErSb"}, "name": "ErSb on Ge(111)", "semiconductor": "Ge", "semiconductor_face": "(111)", "contact": "ErSb", "contact_structure": "rock salt", "contact_space_group": "Fm-3m", "spin": "none, so any magnetic order is left out", "terminating_element": null, "segregated_element": null, "method": "Periodic cells of alternating semiconductor and contact, each with two interfaces and its own orientation of the contact, which takes the strain. The learned potential PET-MAD chose each cell's endings and arrangement. Our DFT code then relaxed all but the semiconductor's middle in r²SCAN (PAW, 480 eV). A barrier joins r²SCAN's Fermi level to the bulk's HSE06 band edges through the electrostatic potential in that middle, with spin–orbit coupling in the valence edge. It and the interface energy are means of the cell's two interfaces. The interface energy is against the bulk semiconductor and the strained contact, whose strain energy is the learned potential's, at the chemical potentials given, which are in the middle of any range that is left free, and against the pure element for any added atoms. That with no reservoir has each cell at the potentials that favour it least, of those that the two crystals allow. A relaxation has settled once its forces are under 0.12 eV/Å and the next step promises under 0.03 eV, or once they are under 0.35 eV/Å and two steps have gained under 0.03 eV.", "check_against_measurements": {"summary": "This method failed its comparison with measurements on such contacts. Against published barriers of 12 compound contacts on Si and Ge, half of them sputtered nitrides and most with one reading, it was 0.30 eV off (root mean square). The difference between two contacts was 0.36 eV off, which is worse than the 0.26 eV of predicting none, and had the right sign in only 7 of 18 pairs that differ by 0.2 eV or more. Three of the nitrides, including the worst miss, had an amorphous layer at the interface, which the calculation lacks, but it fails without them too. SiGe and interface energies are unchecked. So these values are this method's, and aren't known to be a real contact's.", "properties": {}}, "known_limit": "In the comparison with measurements, six of the seven contacts on Ge whose electron barriers were calculated under 0.35 eV measure 0.49 to 0.60 eV. So a low calculated electron barrier on Ge, or a high one for holes, is probably not a real contact's. Where our DFT code holds a lanthanide's 4f shell in the core, it uses pslibrary's PAW files with an added f projector. That projector was set by agreement with VASP, so a repeat in VASP isn't wholly independent.", "notes": ["with one cell, the barrier is that of the arrangement found, and another search could give a different one", "the 4f electrons of Er are held in the core, as for a trivalent atom", "every interface is clean and at 0 K; the search lets the outer 3 to 4 Å of each crystal mix, which for a reactive metal can take up most or all of the contact, as that may be only 11 Å thick", "the search is short and can miss the lowest arrangement, and the barriers have no image lowering or band bending", "the k-mesh is shifted to leave out the zone's centre, so states at a band's very edge aren't sampled; a negative barrier means that the Fermi level lies in the band, and its size is rough", "VASP supplied the band edges' small steps from the k-mesh to the true extrema, and the spin–orbit shift", "the learned potential was given Y in place of Er"], "electron_barrier_eV": 0.59, "hole_barrier_eV": 0.06, "hse06_band_gap_eV": 0.65, "interface_energy_J_per_m2": 0.64, "interface_energy_with_no_reservoir_J_per_m2": 1.22, "values_are": "means over the cells", "cells_without_a_result": 0, "barrier_standard_error_eV": 0.14, "barrier_standard_error_is": "from the 0.14 eV by which such a contact's cells usually scatter", "chemical_potentials_against_the_elements_eV": {"Ge": 0.0, "Er": -1.34, "Sb": -1.34}, "cells": [{"contact_face": "(111)", "contact_strains_percent": [6.8, 6.8], "area_angstrom2": 55.8, "formula": "Er15Ge64Sb12", "electron_barrier_eV": 0.59, "hole_barrier_eV": 0.06, "interface_energy_J_per_m2": 0.64, "k_mesh": [4, 4, 1], "largest_force_eV_per_angstrom": 0.056, "relaxation_settled": true, "thickest_mixed_layer_angstrom": 0.0, "contact_atoms": 27, "contact_atoms_over_3.6_angstrom_from_the_semiconductors": 21, "structure_from_the_learned_potential": {"lattice_angstrom": [[8.027, 0.0, 0.0], [-4.013, 6.951, 0.0], [3.356, -3.449, 42.071]], "species": ["Sb", "Sb", "Sb", "Er", "Er", "Er", "Ge", "Ge", "Ge", "Ge", "Ge", "Ge", "Ge", "Ge", "Ge", "Ge", "Ge", "Ge", "Ge", "Ge", "Ge", "Ge", "Ge", "Ge", "Ge", "Ge", "Ge", "Ge", "Ge", "Ge", "Ge", "Ge", "Ge", "Ge", "Ge", "Ge", "Ge", "Ge", "Ge", "Ge", "Ge", "Ge", "Ge", "Ge", "Ge", "Ge", "Ge", "Ge", "Ge", "Ge", "Ge", "Ge", "Ge", "Ge", "Ge", "Ge", "Ge", "Ge", "Ge", "Ge", "Ge", "Ge", "Ge", "Ge", "Ge", "Ge", "Ge", "Ge", "Ge", "Ge", "Er", "Er", "Er", "Sb", "Sb", "Sb", "Er", "Er", "Er", "Sb", "Sb", "Sb", "Er", "Er", "Er", "Sb", "Sb", "Sb", "Er", "Er", "Er"], "cartesian_positions_angstrom": [[5.258, 2.333, -15.89], [-2.675, 6.868, -15.884], [1.377, 4.68, -15.877], [-0.021, 2.307, -14.697], [-0.012, 6.948, -14.119], [4.009, 4.627, -14.004], [2.05, 5.879, -12.082], [-1.948, 5.717, -12.079], [3.93, 2.306, -12.078], [0.013, 2.319, -11.897], [1.982, 3.539, -11.095], [5.994, 3.414, -11.095], [-3.937, 6.953, -11.096], [0.007, 6.95, -11.045], [2.028, 3.504, -8.628], [5.994, 3.473, -8.629], [-3.99, 6.924, -8.629], [0.005, 6.95, -8.583], [2.0, 1.179, -7.799], [-0.007, 4.613, -7.798], [6.048, 1.157, -7.798], [4.02, 4.634, -7.764], [2.007, 1.158, -5.325], [0.0, 4.634, -5.325], [6.02, 1.158, -5.325], [4.013, 4.634, -5.325], [4.013, 2.317, -4.506], [2.007, 5.793, -4.506], [0.0, 2.317, -4.506], [-2.007, 5.793, -4.506], [4.013, 2.317, -2.048], [2.007, 5.793, -2.048], [0.0, 2.317, -2.048], [-2.007, 5.793, -2.048], [-2.007, 3.476, -1.229], [-4.013, 6.951, -1.229], [2.007, 3.476, -1.229], [0.0, 6.951, -1.229], [6.02, 3.476, 1.229], [4.013, 6.951, 1.229], [2.007, 3.476, 1.229], [0.0, 6.951, 1.229], [0.0, 4.634, 2.048], [2.007, 1.158, 2.048], [4.013, 4.634, 2.048], [6.02, 1.158, 2.048], [0.0, 4.634, 4.506], [2.007, 1.158, 4.506], [4.013, 4.634, 4.506], [6.02, 1.158, 4.506], [2.007, 5.793, 5.325], [4.013, 2.317, 5.325], [-2.007, 5.793, 5.325], [0.0, 2.317, 5.325], [2.002, 5.793, 7.762], [0.005, 2.297, 7.798], [-1.999, 5.814, 7.798], [3.986, 2.318, 7.798], [-2.012, 3.478, 8.586], [1.984, 3.502, 8.624], [3.992, 6.923, 8.626], [0.028, 6.953, 8.629], [6.009, 3.475, 11.051], [1.926, 3.474, 11.089], [4.036, 6.891, 11.092], [4.037, 0.061, 11.095], [1.993, 1.156, 11.895], [-0.06, 4.708, 12.078], [3.96, 4.55, 12.077], [6.099, 1.166, 12.081], [1.994, 5.796, 14.013], [-2.014, 3.484, 14.123], [1.999, 1.174, 14.698], [4.616, 5.754, 15.886], [4.747, 1.151, 15.887], [0.637, 3.563, 15.893], [-0.668, 5.792, 17.656], [-0.692, 1.171, 17.658], [3.35, 3.502, 17.658], [-2.017, 3.488, 19.321], [2.002, 5.807, 19.315], [1.997, 1.178, 19.322], [4.66, 1.158, 21.035], [0.664, 3.49, 21.035], [-3.329, 5.82, 21.034], [-0.675, 5.806, 22.753], [-0.678, 1.175, 22.761], [3.34, 3.496, 22.753], [-2.02, 3.474, 24.411], [2.018, 5.807, 24.412], [2.0, 1.192, 24.415]]}, "structure_relaxed_in_r2scan": {"lattice_angstrom": [[8.027, 0.0, 0.0], [-4.013, 6.951, 0.0], [3.35, -3.449, 41.87]], "species": ["Sb", "Sb", "Sb", "Er", "Er", "Er", "Ge", "Ge", "Ge", "Ge", "Ge", "Ge", "Ge", "Ge", "Ge", "Ge", "Ge", "Ge", "Ge", "Ge", "Ge", "Ge", "Ge", "Ge", "Ge", "Ge", "Ge", "Ge", "Ge", "Ge", "Ge", "Ge", "Ge", "Ge", "Ge", "Ge", "Ge", "Ge", "Ge", "Ge", "Ge", "Ge", "Ge", "Ge", "Ge", "Ge", "Ge", "Ge", "Ge", "Ge", "Ge", "Ge", "Ge", "Ge", "Ge", "Ge", "Ge", "Ge", "Ge", "Ge", "Ge", "Ge", "Ge", "Ge", "Ge", "Ge", "Ge", "Ge", "Ge", "Ge", "Er", "Er", "Er", "Sb", "Sb", "Sb", "Er", "Er", "Er", "Sb", "Sb", "Sb", "Er", "Er", "Er", "Sb", "Sb", "Sb", "Er", "Er", "Er"], "cartesian_positions_angstrom": [[5.26, 2.311, -15.831], [-2.664, 6.862, -15.822], [1.371, 4.663, -15.821], [-0.022, 2.294, -14.713], [-0.012, 6.93, -14.103], [4.018, 4.608, -13.925], [2.06, 5.872, -12.055], [-1.952, 5.717, -12.062], [3.939, 2.298, -12.051], [0.024, 2.341, -11.931], [1.997, 3.53, -11.082], [6.001, 3.422, -11.086], [-3.939, 6.972, -11.098], [0.009, 6.939, -11.043], [2.022, 3.51, -8.62], [5.991, 3.464, -8.624], [-3.98, 6.93, -8.631], [0.006, 6.946, -8.571], [2.004, 1.184, -7.804], [-0.016, 4.613, -7.8], [6.05, 1.152, -7.802], [4.018, 4.639, -7.77], [2.007, 1.158, -5.325], [0.0, 4.634, -5.325], [6.02, 1.158, -5.325], [4.013, 4.634, -5.325], [4.013, 2.317, -4.506], [2.007, 5.793, -4.506], [0.0, 2.317, -4.506], [-2.007, 5.793, -4.506], [4.013, 2.317, -2.048], [2.007, 5.793, -2.048], [0.0, 2.317, -2.048], [-2.007, 5.793, -2.048], [-2.007, 3.476, -1.229], [-4.013, 6.951, -1.229], [2.007, 3.476, -1.229], [0.0, 6.951, -1.229], [6.02, 3.476, 1.229], [4.013, 6.951, 1.229], [2.007, 3.476, 1.229], [0.0, 6.951, 1.229], [0.0, 4.634, 2.048], [2.007, 1.158, 2.048], [4.013, 4.634, 2.048], [6.02, 1.158, 2.048], [0.0, 4.634, 4.506], [2.007, 1.158, 4.506], [4.013, 4.634, 4.506], [6.02, 1.158, 4.506], [2.007, 5.793, 5.325], [4.013, 2.317, 5.325], [-2.007, 5.793, 5.325], [0.0, 2.317, 5.325], [2.0, 5.788, 7.775], [-0.001, 2.293, 7.808], [-1.994, 5.814, 7.805], [3.982, 2.324, 7.807], [-2.016, 3.482, 8.585], [1.972, 3.497, 8.64], [3.995, 6.919, 8.629], [0.026, 6.962, 8.634], [6.003, 3.489, 11.064], [1.93, 3.456, 11.112], [4.019, 6.903, 11.097], [4.026, 0.052, 11.101], [1.98, 1.138, 11.954], [-0.059, 4.708, 12.081], [3.952, 4.564, 12.074], [6.086, 1.178, 12.072], [1.987, 5.822, 13.962], [-2.009, 3.5, 14.136], [2.008, 1.184, 14.747], [4.632, 5.765, 15.875], [4.752, 1.17, 15.879], [0.64, 3.568, 15.875], [-0.671, 5.804, 17.64], [-0.68, 1.167, 17.641], [3.341, 3.508, 17.645], [-2.011, 3.489, 19.276], [1.998, 5.81, 19.278], [2.001, 1.177, 19.294], [4.666, 1.171, 20.97], [0.663, 3.49, 20.974], [-3.341, 5.809, 20.979], [-0.676, 5.803, 22.654], [-0.674, 1.171, 22.67], [3.336, 3.492, 22.67], [-2.017, 3.471, 24.296], [2.006, 5.813, 24.298], [1.997, 1.176, 24.3]]}}], "notes_on_the_results": {"notes": ["the search could add or remove atoms at the chemical potentials given, as if from a reservoir, and the interface energy includes what that gained; had the two crystals been their only source, with pure elements left over, the same cells would give 1.22 J/m², or less if those elements reacted in turn"]}, "run_times": ["structure search with the learned potential PET-MAD (91 atoms): 493 s on 16 vCPUs (AMD EPYC).", "r²SCAN relaxation in our DFT code (91 atoms): 151 s on 16 vCPUs (AMD EPYC).", "r²SCAN single point in our DFT code (91 atoms): 446 s on 16 vCPUs (AMD EPYC)."]}